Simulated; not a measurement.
{"formula": "Te2Se", "space_group": "P6_3mc", "property": "quasiparticle band gap", "method": {"name": "G₀W₀ from r²SCAN, without phonons or spin–orbit coupling, but for the values that name the coupling", "program": "dft", "known_error": "In our tests on 16 semiconductors with heavy atoms, none an oxide, G₀W₀ from r²SCAN missed the measured band gap by 0.2 eV on average without spin–orbit coupling, and by 0.13 with it."}, "notes": ["For the gap with spin–orbit coupling, each band edge is moved as the coupling moves it in r²SCAN.", "The DFT code gives the quasiparticle levels, and our own scripts extrapolate them in plane waves and k-points and interpolate them onto a denser mesh of k-points.", "Coordinates of k are in the reciprocal axes of the conventional cell."], "caution": "Some of these results are doubtful; see the notes after them.", "values": {"band_gap_eV": 0.7, "gap_type": "indirect, but nearly direct", "valence_top_at": "near k = (0.2, 0.2, 0)", "conduction_bottom_at": "Γ", "least_direct_gap_eV": 0.75, "least_direct_gap_at": "near k = (0.19, 0, 0)", "numerical_error_eV": 0.06, "quasiparticle_weight_at_valence_top": 0.74, "quasiparticle_weight_at_conduction_bottom": 0.76, "gap_between_the_same_states_in_r²SCAN_eV": 0.67, "gap_between_the_same_states_with_bare_exchange_eV": 4.2, "band_gap_with_spin_orbit_eV": 0.34, "gap_type_with_spin_orbit": "indirect", "conduction_bottom_with_spin_orbit_at": "near k = (0.02, 0.01, 0)", "least_direct_gap_with_spin_orbit_eV": 0.41}, "structure": {"cell": {"a": 4.07, "c": 12.738}, "sites": [["Te", "2a", 0, 0, 0], ["Te", "2b", "1/3", "2/3", 0.1472], ["Se", "2b", "1/3", "2/3", 0.7738]], "relaxed_in": "r²SCAN+rVV10", "starting_structure": "a calculated one from the Open Quantum Materials Database"}, "ground_state": {"method": "r²SCAN+rVV10", "program": "dft", "energy_above_hull_meV_per_atom": 56, "band_gap_eV": 0.61, "band_gap_with_spin_orbit_eV": 0.3, "magnetic_order": "none"}, "notes_on_the_results": {"notes": ["G₀W₀ starts from r²SCAN without rVV10, whose gap on this structure is 0.62 eV.", "Other k-points, in another valley or along a flat band, lie so near an edge in energy that whether the gap is direct is too close to tell. Taken at face value, the conduction band is 0.03 eV higher at a point near k = (0.19, 0, 0) than at Γ.", "In r²SCAN+rVV10 the conduction-band bottom is at a point near k = (0.19, 0, 0), where G₀W₀'s band is too near its own bottom to tell which is lower.", "On 72 k-points, with the screening and the empty bands cut off at 100 eV, G₀W₀'s gap is an unconverged 0.72 eV. Extrapolating the mesh, from 32 and 72 points, changes that by −0.03 eV. Extrapolating the basis, by runs with harder PAW files and cutoffs of up to 260 eV on a coarser mesh, and by a remainder that is fitted to higher cutoffs in small cells, changes it by +0.01 eV. An edge lies between the mesh's points, where the correction is interpolated. The numerical error is about ±0.06 eV, mostly from the basis.", "The remaining notes are on the crystal's structure and ground state.", "The crystal's relaxation began in space group Cmc2_1 with 6 atoms in the primitive cell, and ended within 0.03 Å of the higher symmetry of space group P6_3mc.", "The crystal lies 56 meV per atom above another structure of this formula, one from our own calculations in space group C2, whose strongest bonds, judged by their lengths, form chains."]}, "run_times": {"this_property": ["G₀W₀@r²SCAN quasiparticle energies with their ground state, 5 runs (6 atoms): from 8 s (4 k-points, 463 bands, 100 eV screening cutoff) to 71 s (4 k-points, 1,788 bands, 260 eV screening cutoff) on 4 vCPUs (AMD EPYC), summing to 2.8 min.", "G₀W₀@r²SCAN quasiparticle energies with their ground state (6 atoms, 72 k-points, 463 bands, 100 eV screening cutoff): 51 s on 16 vCPUs (AMD EPYC).", "r²SCAN+rVV10 single point with band energies, 2 runs (6 atoms, 128 k-points): 12 s (bands at 5 k-points) and 13 s (bands at 25 k-points) on 4 vCPUs (AMD EPYC).", "r²SCAN single point, 2 runs (6 atoms): 11 s (48 k-points) and 18 s (243 k-points) on 4 vCPUs (AMD EPYC).", "r²SCAN single point with band energies, 4 runs (6 atoms, 128 k-points): from 14 s (bands at 10 k-points) to 35 s (bands at 147 k-points) on 4 vCPUs (AMD EPYC), summing to 93 s.", "r²SCAN+SOC single point with band energies (6 atoms, 96 k-points, with a search for the band edges over many further k-points): 22 s on 16 vCPUs (AMD EPYC).", "r²SCAN single point with band energies (6 atoms, 128 k-points, bands at 5 k-points): 12 s on 4 vCPUs (AMD EPYC).", "Together these used 41 vCPU-minutes."]}}